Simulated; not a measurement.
{"formula": "BaV2O6", "space_group": "C2/m", "property": "Seebeck coefficient against doping and temperature", "of": {"carriers": "holes"}, "method": {"name": "Boltzmann equation at a constant relaxation time, on HSE06's bands with spin–orbit coupling, as our own script fitted them to its levels and r²SCAN's", "program": "The DFT code and BoltzTraP2 26.3.1", "known_error": "In our only tests with gaps over 1 eV in r²SCAN, on three oxides and TiCoSb, whose gaps reach 2.2 eV, it fell short of all 14 measured coefficients, typically by a third."}, "notes": ["BoltzTraP2 interpolated the bands from 170 k-points that symmetry leaves distinct, and misses further points near the edges by about 2 meV.", "Each mass is that of one parabolic band with as many holes and the same conductivity or Seebeck coefficient.", "The values without an axis are for grains of all orientations side by side. In so low a symmetry the axes are the conductivity's principal ones, which are found anew at each doping and temperature.", "While one sign of carrier conducts, the coefficient depends on how the relaxation time changes with energy, and not on its length. The second set of values has scattering in proportion to the density of states, which in doped crystals missed measurements by more, nearly always falling short, and sometimes had the wrong sign.", "Doping only moves the Fermi level in the static crystal's bands, which is crude at 10²¹ per cm³. Phonon drag and polarons are left out, and whether the crystal can be so doped or so heated isn't calculated.", "The remaining notes are on the crystal's structure and ground state.", "In our tests on thirteen oxides of pentavalent V, the gap in r²SCAN was from 13% narrower than the measured one to 30% wider, and more often wider."], "caution": "Some of these results are doubtful; see the notes after them.", "values": {"net_doping_per_cm3": [1e+18, 1e+19, 1e+20, 1e+21], "seebeck_coefficient_microvolt_per_K": {"300 K": [806, 608, 410, 214], "600 K": [866, 668, 469, 271], "900 K": [892, 694, 496, 297]}, "seebeck_coefficient_with_scattering_by_density_of_states_microvolt_per_K": {"300 K": [774, 576, 379, 194], "600 K": [863, 665, 467, 272], "900 K": [909, 710, 512, 316]}, "seebeck_coefficient_by_axis_microvolt_per_K": {"best conducting": {"300 K": [806, 607, 409, 211], "600 K": [858, 660, 461, 263], "900 K": [885, 687, 489, 290]}, "second": {"300 K": [817, 619, 427, 249], "600 K": [890, 692, 493, 294], "900 K": [904, 706, 507, 307]}, "third": {"300 K": [797, 598, 394, 181], "600 K": [846, 648, 450, 254], "900 K": [887, 689, 491, 294]}}, "conductivity_over_relaxation_time_1e18_per_ohm_m_s": {"300 K": [0.0029, 0.029, 0.29, 2.8], "600 K": [0.0023, 0.023, 0.23, 2.2], "900 K": [0.002, 0.02, 0.2, 1.9]}, "conductivity_over_relaxation_time_by_axis_1e18_per_ohm_m_s": {"best conducting": {"300 K": [0.0046, 0.046, 0.46, 4.4], "600 K": [0.0035, 0.035, 0.35, 3.4], "900 K": [0.0029, 0.029, 0.29, 2.8]}, "second": {"300 K": [0.0022, 0.022, 0.22, 2.1], "600 K": [0.0022, 0.022, 0.22, 2.2], "900 K": [0.002, 0.02, 0.2, 2.0]}, "third": {"300 K": [0.002, 0.02, 0.2, 1.8], "600 K": [0.0013, 0.013, 0.13, 1.2], "900 K": [0.001, 0.01, 0.1, 1.0]}}, "fermi_level_below_the_valence_band_top_eV": {"300 K": [-0.19, -0.13, -0.07, 0.0], "600 K": [-0.42, -0.3, -0.18, -0.06], "900 K": [-0.67, -0.49, -0.31, -0.13]}, "conductivity_mass_in_electron_masses": {"300 K": [9.7, 9.7, 9.7, 10], "600 K": [12, 12, 12, 13], "900 K": [14, 14, 14, 15]}, "seebeck_mass_in_electron_masses": {"300 K": [11, 11, 11, 11], "600 K": [8.9, 8.9, 8.9, 8.7], "900 K": [7.3, 7.3, 7.3, 7.1]}, "highest_power_factor_over_relaxation_time_1e10_W_per_m_K2_s": {"300 K": 13, "600 K": 16, "900 K": 17}, "doping_at_that_power_factor_per_cm3": {"300 K": 1e+21, "600 K": 1e+21, "900 K": 1e+21}, "seebeck_coefficient_at_that_power_factor_microvolt_per_K": {"300 K": 214, "600 K": 271, "900 K": 297}, "gap_of_these_bands_eV": 4.53}, "structure": {"cell": {"a": 11.027, "b": 3.754, "c": 7.477, "beta": 102.52}, "sites": [["Ba", "2a", 0, 0, 0], ["V", "4i", 0.2341, 0, 0.6564], ["O", "4i", 0.0984, 0, 0.7062], ["O", "4i", 0.2485, 0, 0.4015], ["O", "4i", 0.3436, 0, 0.8507]], "relaxed_in": "r²SCAN", "starting_structure": "a guess, made by putting other elements into another crystal's structure, and relaxing or resizing it with learned potentials"}, "ground_state": {"method": "r²SCAN", "program": "dft", "energy_above_hull_meV_per_atom": 72, "magnetic_order": "none"}, "notes_on_the_results": {"notes": ["The holes are so heavy that they may hop rather than move in bands, which the calculation assumes.", "The bands are r²SCAN's, corrected by a fit to HSE06's own levels at 56 k-points. Near the edges the fit misses a point that is left out of it by about 4 meV, on average.", "The bands have a gap of 4.53 eV, against a gap of 3.26 eV in r²SCAN with spin–orbit coupling.", "Within 0.3 eV of their top, the valence bands have maxima at the zone-boundary point k = (0.5, 0.5, −0.5) (one valley), at a point near k = (0, 0.33, 0) (2 valleys, 0.07 eV lower) and at a point near k = (0.99, 0.34, −0.5) (2 valleys, 0.14 eV lower). Here k is in the reciprocal axes of the conventional cell. Valleys with a barrier of under 15 meV between them count as one.", "The highest power factor is sought among the dopings of 10¹⁷ to 10²¹ per cm³ that give the coefficient the carriers' own sign, and leave the Fermi level within 0.5 eV of the gap. At 300, 600 and 900 K it is still rising at one of those limits.", "The remaining notes are on the crystal's structure and ground state.", "The crystal lies 72 meV per atom above another structure of this formula, one from the Materials Project in space group C222."]}, "run_times": {"this_property": ["r²SCAN+SOC single point with band energies, 4 runs (9 atoms, 60 k-points): from 8 s (bands at 13 k-points) to 21 s (bands at 123 k-points) on 16 vCPUs (AMD EPYC), summing to 55 s.", "Gaussian-process model of a hybrid's correction to the bands, 3 runs: 2 s each on 4 vCPUs (AMD EPYC), summing to 6 s.", "HSE06+SOC single point with band energies, 2 runs (9 atoms, 36 k-points, light settings): 49 s (bands at 19 k-points) and 54 s (bands at 24 k-points) on 16 vCPUs (AMD EPYC).", "BoltzTraP2, band interpolation and Boltzmann transport (9 atoms, 10 bands, 170 irreducible k-points): 6 s on 4 vCPUs (AMD EPYC).", "BoltzTraP2, band interpolation and search for valleys (9 atoms, 10 bands, 170 irreducible k-points): 3 s on 4 vCPUs (AMD EPYC).", "Together these used 43 vCPU-minutes."]}}